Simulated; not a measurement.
{"series": "Binding of C₄H₁₃N₃, to give M(II) with 1 × diethylenetriamine, at a net charge of +2", "what_changes": "the element M", "about": "These values are gathered from the members' own records, and the series may have further members that aren't given here. A pair of members is compared in the methods that have both. The methods disagree on it if two put it in opposite orders, each by more than any stated margin, and it's otherwise too close to tell if one is within that margin. Signs are counted likewise. A percentage is null where the mean size is within the margin. Agreement between methods doesn't show that they're right.", "quantities": [{"quantity": "log₁₀ K of binding, with 12 outer waters", "methods_and_checks": ["Single points in def2-TZVPD and SMD water, with any CCSD(T) in a local approximation (DLPNO) and near its basis limit, on B3LYP-D4's structures and vibrations of the lowest forms that a learned potential proposed, at 25 °C. Any CCSD(T) has ωB97M-V's outer waters. All methods share their arrangements, which scatter by about 6 kJ/mol a solute, so small differences between members may be chance. Against 553 binding constants that were measured, or follow from measured constants, ωB97M-V's values with 12 outer waters were 2.5 powers of ten off on average (50% of their mean size), with a mean error of +1.8. The other methods' average misses were: PBE0-D3(BJ) 3.3, r²SCAN-D4 2.9, CCSD(T) 2.5 (on 131). Between like-charged cases that differ only in the ion or the ligand, the 2741 changes were off by 67% of their measured mean size, and 92% of the 1754 of a power of ten or more had the right sign. Within one oxidation state, the 2708 changes were off by 67% of their measured mean size, and 92% of the 1736 of a power of ten or more had the right sign. The check of ωB97M-V, whose marks were 2 powers of ten, 50% and 85%, was missed."], "members": [{"member": "Co", "note": "[Co(H₂O)₆]²⁺ + C₄H₁₃N₃ ⇌ [Co(C₄H₁₃N₃)(H₂O)₃]²⁺ + 3 H₂O.", "ωB97M-V": 13.6, "PBE0-D3(BJ)": 15.5, "r²SCAN-D4": 12.9}, {"member": "Ni", "note": "[Ni(H₂O)₆]²⁺ + C₄H₁₃N₃ ⇌ [Ni(C₄H₁₃N₃)(H₂O)₃]²⁺ + 3 H₂O.", "ωB97M-V": 15.6, "PBE0-D3(BJ)": 17.1, "r²SCAN-D4": 14.6}, {"member": "Cu", "note": "[Cu(H₂O)₆]²⁺ + C₄H₁₃N₃ ⇌ [Cu(C₄H₁₃N₃)(H₂O)₂]²⁺ + 4 H₂O.", "ωB97M-V": 20.4, "PBE0-D3(BJ)": 24.6, "r²SCAN-D4": 21.7}, {"member": "Zn", "note": "[Zn(H₂O)₆]²⁺ + C₄H₁₃N₃ ⇌ [Zn(C₄H₁₃N₃)(H₂O)₃]²⁺ + 3 H₂O.", "ωB97M-V": 12.7, "PBE0-D3(BJ)": 14.2, "r²SCAN-D4": 10.5, "CCSD(T)": 13.7}], "agreement": {"margin": 0.5, "all methods": {"on_each_member's_sign": {"agree": 4, "disagree": 0}, "on_each_pair's_order": {"agree": 6, "disagree": 0}}, "PBE0-D3(BJ) against ωB97M-V": {"on_each_member's_sign": {"agree": 4, "disagree": 0}, "on_each_pair's_order": {"agree": 6, "disagree": 0}, "mean_difference": 2.28, "mean_absolute_difference_as_percent_of_the_mean_size": 14.6, "mean_absolute_difference_in_changes_between_members_as_percent_of_their_mean_size": 33.9}, "r²SCAN-D4 against ωB97M-V": {"on_each_member's_sign": {"agree": 4, "disagree": 0}, "on_each_pair's_order": {"agree": 6, "disagree": 0}, "mean_difference": -0.65, "mean_absolute_difference_as_percent_of_the_mean_size": 8.3, "mean_absolute_difference_in_changes_between_members_as_percent_of_their_mean_size": 43.0}}}, {"quantity": "log₁₀ K of binding, with no outer waters", "methods_and_checks": ["Single points in def2-TZVPD and SMD water, with any CCSD(T) in a local approximation (DLPNO) and near its basis limit, on B3LYP-D4's structures and vibrations of the lowest forms that a learned potential proposed, at 25 °C. Each species' form was chosen by ωB97M-V, allowing for outer waters, and so needn't be its lowest without them, or in another method. Against 553 binding constants that were measured, or follow from measured constants, ωB97M-V's values with no outer waters were 9.3 powers of ten off on average (185% of their mean size), with a mean error of +9.3. The other methods' average misses were: PBE0-D3(BJ) 10.0, r²SCAN-D4 10.1, LC-ωPBE-D3(BJ) 10.4, CCSD(T) 9.1 (on 188). Between like-charged cases that differ only in the ion or the ligand, the 2741 changes were off by 121% of their measured mean size, and 93% of the 1754 of a power of ten or more had the right sign. Within one oxidation state, the 2708 changes were off by 120% of their measured mean size, and 93% of the 1736 of a power of ten or more had the right sign. The check of ωB97M-V, whose marks were 2 powers of ten, 50% and 85%, was missed."], "members": [{"member": "Co", "note": "[Co(H₂O)₆]²⁺ + C₄H₁₃N₃ ⇌ [Co(C₄H₁₃N₃)(H₂O)₃]²⁺ + 3 H₂O.", "ωB97M-V": 18.4, "PBE0-D3(BJ)": 20.0, "r²SCAN-D4": 18.7, "LC-ωPBE-D3(BJ)": 22.6}, {"member": "Ni", "note": "[Ni(H₂O)₆]²⁺ + C₄H₁₃N₃ ⇌ [Ni(C₄H₁₃N₃)(H₂O)₃]²⁺ + 3 H₂O.", "ωB97M-V": 21.0, "PBE0-D3(BJ)": 22.8, "r²SCAN-D4": 21.5, "LC-ωPBE-D3(BJ)": 25.6}, {"member": "Cu", "note": "[Cu(H₂O)₆]²⁺ + C₄H₁₃N₃ ⇌ [Cu(C₄H₁₃N₃)(H₂O)₂]²⁺ + 4 H₂O.", "ωB97M-V": 28.8, "PBE0-D3(BJ)": 31.7, "r²SCAN-D4": 31.1, "LC-ωPBE-D3(BJ)": 35.4}, {"member": "Zn", "note": "[Zn(H₂O)₆]²⁺ + C₄H₁₃N₃ ⇌ [Zn(C₄H₁₃N₃)(H₂O)₃]²⁺ + 3 H₂O.", "ωB97M-V": 17.6, "PBE0-D3(BJ)": 19.4, "r²SCAN-D4": 17.1, "LC-ωPBE-D3(BJ)": 21.5, "CCSD(T)": 18.7}], "agreement": {"margin": 0.5, "all methods": {"on_each_member's_sign": {"agree": 4, "disagree": 0}, "on_each_pair's_order": {"agree": 6, "disagree": 0}}, "PBE0-D3(BJ) against ωB97M-V": {"on_each_member's_sign": {"agree": 4, "disagree": 0}, "on_each_pair's_order": {"agree": 6, "disagree": 0}, "mean_difference": 2.02, "mean_absolute_difference_as_percent_of_the_mean_size": 9.4, "mean_absolute_difference_in_changes_between_members_as_percent_of_their_mean_size": 10.8}, "r²SCAN-D4 against ωB97M-V": {"on_each_member's_sign": {"agree": 4, "disagree": 0}, "on_each_pair's_order": {"agree": 6, "disagree": 0}, "mean_difference": 0.65, "mean_absolute_difference_as_percent_of_the_mean_size": 4.2, "mean_absolute_difference_in_changes_between_members_as_percent_of_their_mean_size": 23.8}, "LC-ωPBE-D3(BJ) against ωB97M-V": {"on_each_member's_sign": {"agree": 4, "disagree": 0}, "on_each_pair's_order": {"agree": 6, "disagree": 0}, "mean_difference": 4.83, "mean_absolute_difference_as_percent_of_the_mean_size": 22.5, "mean_absolute_difference_in_changes_between_members_as_percent_of_their_mean_size": 23.5}}}, {"quantity": "the product's shortest bond from the centre to that ligand, in Å", "methods_and_checks": ["B3LYP-D4 in C-PCM water, with no outer waters. Each species' form was chosen by ωB97M-V, allowing for outer waters, and so needn't be its lowest without them, or in another method."], "members": [{"member": "Co", "note": "In [Co(C₄H₁₃N₃)(H₂O)₃]²⁺.", "B3LYP-D4": 2.137}, {"member": "Ni", "note": "In [Ni(C₄H₁₃N₃)(H₂O)₃]²⁺.", "B3LYP-D4": 2.093}, {"member": "Cu", "note": "In [Cu(C₄H₁₃N₃)(H₂O)₂]²⁺.", "B3LYP-D4": 2.032}, {"member": "Zn", "note": "In [Zn(C₄H₁₃N₃)(H₂O)₃]²⁺.", "B3LYP-D4": 2.13}]}]}